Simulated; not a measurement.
{"formula": "Sc2VFe3", "space_group": "P6_3/mmc", "property": "Bader charges", "method": {"name": "r²SCAN, with Bader's analysis of the density", "program": "our DFT code", "known_error": "In our tests on over 100 crystals, our DFT code's and VASP's mean charges of an element differed by 0.01 e in the median, and by about 0.3 e at most, in perchlorates, where our DFT code's match a calculation with all the electrons."}, "notes": ["A Bader charge is not an oxidation state: in a salt it's usually smaller, and in an alloy it also counts how the atoms share the space.", "Our own script averages the atoms' charges, and gives any maximum of the density on a bond between two like atoms of a non-metal or metalloid to those atoms.", "Electrons between the atoms, as in an electride, count as an atom's unless the density has a maximum there.", "The remaining notes are on the crystal's structure and ground state.", "r²SCAN puts the magnetic metals Cr, Fe and Co too low in energy beside many of their compounds, so one that has been made can seem unstable, most of all where that element is among its competing phases.", "r²SCAN can give a metal moments that are too large, or that the real one lacks, and can choose the wrong order."], "structure": {"cell": {"a": 5.098, "c": 8.135}, "sites": [["Sc", "4f", "1/3", "2/3", 0.0646], ["V", "2a", 0, 0, 0], ["Fe", "6h", 0.8282, 0.6564, 0.25]], "relaxed_in": "r²SCAN", "starting_structure": "a calculated one from the Alexandria database"}, "values": {"mean_charges_e": {"Sc": 1.41, "V": 0.18, "Fe": -1.0}, "mean_basin_volumes_Å3": {"Sc": 11.4, "V": 14.8, "Fe": 18.0}}, "ground_state": {"method": "r²SCAN", "program": "our DFT code", "energy_above_hull_meV_per_atom": 5, "magnetic_order": "ferrimagnetic"}, "run_times": {"this_property": ["Our DFT code, r²SCAN single point with Bader charges (12 atoms, 600 k-points, spin-polarised): 25 s on 16 vCPUs (AMD EPYC)."]}}